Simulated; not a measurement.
{"formula": "Ba2NbWN5", "space_group": "Cmc2_1", "property": "elastic stiffness", "method": {"name": "r²SCAN, from the stresses under strains of about 1% with the atoms relaxed, at 0 K", "program": "dft", "known_error": "In our tests of r²SCAN on semiconductors and insulators without moments, the bulk modulus was typically 6% from the measured one (167 crystals), and the shear modulus 4%, mostly too high (57)."}, "notes": ["The constants are the independent ones, in Voigt's notation, with x along a and y in the plane of a and b.", "The first three moduli are a polycrystal's, as Hill's means of Reuss's and Voigt's bounds, and they give the sound speeds and the Debye temperature. The hydrostatic bulk modulus is a single crystal's, in the limit of zero pressure. The minimum conductivity is Cahill's estimate of what vibrations alone would carry in the same solid fully disordered, at high temperature, and isn't the crystal's.", "An elastically stable crystal can still have unstable vibrations.", "The values leave out spin–orbit coupling.", "The remaining notes are on the crystal's structure and ground state.", "The gap in r²SCAN is typically 20 to 30% too narrow, by our tests."], "caution": "Some of these results are doubtful; see the notes after them.", "values": {"bulk_modulus_GPa": 89.9, "shear_modulus_GPa": 36.4, "young_modulus_GPa": 96.2, "poisson_ratio": 0.32, "elastically_stable": true, "elastic_constants_GPa": {"C11": 219, "C12": 67.0, "C13": 42.3, "C22": 109, "C23": 83.0, "C33": 113, "C44": 46.2, "C55": 35.7, "C66": 46.4}, "density_g_per_cm3": 6.81, "hydrostatic_bulk_modulus_GPa": 88.0, "bulk_modulus_bounds_GPa": [88.0, 91.7], "shear_modulus_bounds_GPa": [30.5, 42.2], "universal_anisotropy_index": 2.0, "bulk_over_shear_modulus": 2.47, "young_moduli_along_x_y_z_GPa": [176, 41.7, 49.1], "linear_compressibilities_along_x_y_z_per_TPa": [2.43, 3.66, 5.27], "longitudinal_sound_speed_km_per_s": 4.51, "transverse_sound_speed_km_per_s": 2.31, "mean_sound_speed_km_per_s": 2.59, "debye_temperature_K": 301, "minimum_lattice_thermal_conductivity_W_per_m_K": 0.77}, "structure": {"cell": {"a": 3.374, "b": 15.657, "c": 11.48}, "sites": [["Ba", "4a", 0, 0.1148, 0], ["Ba", "4a", 0, 0.1362, 0.3577], ["Nb", "4a", 0, 0.2155, 0.6429], ["W", "4a", 0, 0.4423, 0.2332], ["N", "4a", 0, 0.0366, 0.6557], ["N", "4a", 0, 0.2919, 0.0411], ["N", "4a", 0, 0.328, 0.2787], ["N", "4a", 0, 0.329, 0.6733], ["N", "4a", 0, 0.498, 0.3684]], "relaxed_in": "r²SCAN", "starting_structure": "a calculated one from the Alexandria database"}, "ground_state": {"method": "r²SCAN", "program": "dft", "energy_above_hull_meV_per_atom": 32, "magnetic_order": "none"}, "notes_on_the_results": {"notes": ["The crystal is so anisotropic that its polycrystal's shear modulus, and what follows from that, is only a rough guide."]}, "run_times": {"this_property": ["r²SCAN relaxation in a fixed cell for the elastic constants, 7 runs (18 atoms, 80 k-points): from 20 s (5 steps) to 42 s (9 steps) on 16 vCPUs (AMD EPYC), summing to 3.6 min."]}}